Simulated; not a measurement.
{"formula": "C23H38N2O", "space_group": "C2", "property": "band gap", "method": {"name": "HSE06, without phonons or spin–orbit coupling, but for the values that name the coupling", "program": "dft", "known_error": "In our tests on crystals of molecules or rare-gas atoms, HSE06's gap was 2 to 4.6 eV narrower than our G₀W₀'s and 3.8 narrower than one measured band gap, though 0.3 above one edge of absorption."}, "notes": ["Coordinates of k are in the reciprocal axes of the conventional cell."], "structure": {"cell": {"a": 13.383, "b": 6.297, "c": 13.755, "beta": 120.89}, "sites": [["C", "2a", 0, 0, 0], ["C", "4c", 0.0035, 0.3492, 0.9462], ["C", "4c", 0.0159, 0.0343, 0.1841], ["C", "4c", 0.0352, 0.9815, 0.6793], ["C", "4c", 0.0514, 0.3398, 0.7404], ["C", "4c", 0.0551, 0.3136, 0.3812], ["C", "4c", 0.077, 0.1109, 0.789], ["C", "4c", 0.0875, 0.0792, 0.3842], ["C", "4c", 0.133, 0.0376, 0.302], ["C", "4c", 0.1896, 0.8186, 0.3236], ["C", "4c", 0.1998, 0.069, 0.8851], ["C", "4c", 0.2208, 0.2009, 0.3095], ["H", "4c", 0.0043, 0.8675, 0.8408], ["H", "4c", 0.0376, 0.8102, 0.6935], ["H", "4c", 0.0299, 0.342, 0.4441], ["H", "4c", 0.0348, 0.4514, 0.791], ["H", "4c", 0.0609, 0.456, 0.1172], ["H", "4c", 0.0852, 0.0166, 0.6385], ["H", "4c", 0.0896, 0.4009, 0.9649], ["H", "4c", 0.1265, 0.422, 0.401], ["H", "4c", 0.127, 0.3995, 0.7384], ["H", "4c", 0.1343, 0.6978, 0.3292], ["H", "4c", 0.1466, 0.0183, 0.4695], ["H", "4c", 0.1873, 0.3628, 0.2921], ["H", "4c", 0.2024, 0.7747, 0.2539], ["H", "4c", 0.2129, 0.8982, 0.9014], ["H", "4c", 0.2168, 0.1451, 0.9636], ["H", "4c", 0.201, 0.6988, 0.6059], ["H", "4c", 0.2473, 0.1631, 0.2484], ["H", "4c", 0.2654, 0.127, 0.8669], ["H", "4c", 0.2741, 0.8156, 0.4022], ["O", "2a", 0, 0.8048, 0], ["N", "4c", 0.0178, 0.1274, 0.0889]], "relaxed_in": "r²SCAN+rVV10", "starting_structure": "a measured one from the Crystallography Open Database"}, "values": {"band_gap_eV": 5.66, "gap_type": "indirect", "valence_top_at": "zone-boundary point k = (1, 0, −1)", "conduction_bottom_at": "Γ", "least_direct_gap_eV": 5.71, "least_direct_gap_at": "Γ", "band_gap_with_spin_orbit_eV": 5.66}, "ground_state": {"method": "r²SCAN+rVV10", "program": "dft", "energy_above_hull_meV_per_atom": 92, "band_gap_eV": 4.63, "magnetic_order": "none"}, "notes_on_the_results": {"notes": ["Spin–orbit coupling doesn't change the gap in r²SCAN on this structure, and so is taken not to change HSE06's.", "The remaining notes are on the crystal's structure and ground state.", "Its volume ends 5% smaller than in the measured structure from which it began. The calculation leaves out thermal and zero-point expansion."]}, "run_times": {"this_property": ["HSE06 single point with band energies (64 atoms, 15 k-points, bands at 5 k-points): 31 s on 16 vCPUs (AMD EPYC).", "r²SCAN single point, 2 runs (64 atoms): 22 s (100 k-points) and 26 s (25 k-points) on 16 vCPUs.", "r²SCAN single point with band energies, 2 runs (64 atoms, 25 k-points): 13 s (bands at 10 k-points) and 26 s (bands at 64 k-points) on 16 vCPUs (AMD EPYC).", "r²SCAN+SOC single point with band energies (64 atoms, 25 k-points, with a search for the band edges over many further k-points): 88 s on 16 vCPUs (AMD EPYC).", "Together these used 55 vCPU-minutes.", "Of these, the runs added for a study of the band edges with spin–orbit coupling (methods run: r²SCAN, r²SCAN+SOC) used 47 vCPU-minutes.", "A calculation may also rest on runs that weren't added for it."]}}